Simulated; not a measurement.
{"formula": "SrPdWO6", "space_group": "P312", "property": "band gap under pressure", "method": {"name": "r²SCAN, from cells of slightly less and more volume with the shape and atoms relaxed, at 0 K", "program": "dft", "known_error": "In our tests of r²SCAN on nine mostly stiff crystals without moments, the gap's dE/d ln V was on average 1.0 eV from the measured one and its dE/dP 7 meV per GPa, though a soft crystal's error per GPa can be many times that."}, "notes": ["The slopes leave out spin–orbit coupling, which can change them.", "The remaining notes are on the crystal's structure and ground state.", "In our tests on compounds of Rh, Ir, Pd, Pt or Au with oxygen or a halogen, the gap in r²SCAN was typically 30 to 50% narrower than HSE06's, which may itself be too wide."], "caution": "Some of these results are doubtful; see the notes after them.", "values": {"gap_slope_with_pressure_meV_per_GPa": 8.6, "gap_slope_with_log_volume_eV": -0.81, "least_direct_gap_slope_with_log_volume_eV": -1.2, "hydrostatic_bulk_modulus_GPa": 93.7}, "structure": {"cell": {"a": 5.215, "c": 5.342}, "sites": [["Sr", "1a", 0, 0, 0], ["Pd", "1d", "1/3", "2/3", 0.5], ["W", "1f", "2/3", "1/3", 0.5], ["O", "6l", 0.3824, 0.0112, 0.702]], "relaxed_in": "r²SCAN", "starting_structure": "a calculated one from the Alexandria database"}, "ground_state": {"method": "r²SCAN", "program": "dft", "energy_above_hull_meV_per_atom": 86, "band_gap_eV": 1.93, "band_gap_with_spin_orbit_eV": 1.87, "magnetic_order": "none"}, "notes_on_the_results": {"notes": ["With 2% less and more volume (steps of 0.02 in ln V), and the shape and atoms relaxed, the pressure changes by +1.95 and −1.80 GPa, which is a bulk modulus of 93.7 GPa. Each 1% of volume changes a by 0.16% and c by 0.69%.", "The r²SCAN gap changes by +15 meV when squeezed and by −18 meV when stretched, so dE/d ln V is −0.81 eV and dE/dP is 8.6 meV per GPa.", "The least direct gap changes by +23 meV when squeezed and by −25 meV when stretched, so its dE/d ln V is −1.20 eV and its dE/dP is 12.8 meV per GPa.", "A slope of under 1 eV in the volume is within the method's error, so even its sign is unsure."]}, "run_times": {"this_property": ["r²SCAN relaxation in a fixed cell, 5 runs (9 atoms, 7×7×7 k-mesh): from 7 s (1 step) to 11 s (3 steps) on 16 vCPUs (AMD EPYC), summing to 44 s.", "r²SCAN single point with band energies, 3 runs (9 atoms, 81 k-points, bands at 43 k-points): 10 to 11 s each on 4 vCPUs (AMD EPYC), summing to 31 s.", "Together these used 14 vCPU-minutes."]}}